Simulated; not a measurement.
{"material": "BeCu on 3C-SiC(110)", "family": "contacts to silicon carbide", "design": {"semiconductor": "3C-SiC", "face": "(110)", "contact": "BeCu"}, "name": "BeCu on 3C-SiC(110)", "semiconductor": "3C-SiC", "semiconductor_face": "(110)", "contact": "BeCu", "contact_structure": "relaxed from COD 9008807", "contact_space_group": "Pm-3m", "spin": "none, so any magnetic order is left out", "terminating_element": null, "segregated_element": null, "method": "Periodic cells of alternating semiconductor and contact, each with two interfaces and its own orientation of the contact, which takes the strain. The learned potential PET-MAD chose each cell's endings and arrangement. Our DFT code then relaxed all but the semiconductor's middle in r²SCAN (PAW, 480 eV). A barrier joins r²SCAN's Fermi level to the bulk's HSE06 band edges through the electrostatic potential in that middle, with spin–orbit coupling in the valence edge. It and the interface energy are means of the cell's two interfaces. The interface energy is against the bulk semiconductor and the strained contact, whose strain energy is the learned potential's, at the chemical potentials given, which are in the middle of any range that is left free, and against the pure element for any added atoms. That with no reservoir has each cell at the potentials that favour it least, of those that the two crystals allow. A relaxation has settled once its forces are under 0.12 eV/Å and the next step promises under 0.03 eV, or once they are under 0.35 eV/Å and two steps have gained under 0.03 eV.", "check_against_measurements": {"summary": "This method failed its comparison with measurements on such contacts. Against 8 published barriers of cleanly laid or reacted contacts on bare 6H-SiC, it was 0.39 eV off (root mean square), and 0.18 eV too high on average. Seven more, on oxygen-covered 3C-SiC, were 0.71 eV too low. Over all 15, the difference between two contacts was 0.51 eV off, which is worse than the 0.41 eV of predicting none, and had the right sign in only 12 of 23 pairs that differ by 0.2 eV or more. Most compounds, and interface energies, are unchecked. The calculated gaps are 0.11 to 0.14 eV under the measured ones in Hara's thesis (Kyoto University). So these values are this method's, and aren't known to be a real contact's.", "properties": {}}, "notes": ["every interface is clean and at 0 K; the search lets the outer 3 to 4 Å of each crystal mix, which for a reactive metal can take up most or all of the contact, as that may be only 11 Å thick", "the search is short and can miss the lowest arrangement, and the barriers have no image lowering or band bending", "the k-mesh is shifted to leave out the zone's centre, so states at a band's very edge aren't sampled; a negative barrier means that the Fermi level lies in the band, and its size is rough", "VASP supplied the band edges' small steps from the k-mesh to the true extrema, and the spin–orbit shift"], "electron_barrier_eV": 0.55, "hole_barrier_eV": 1.67, "hse06_band_gap_eV": 2.22, "interface_energy_J_per_m2": 2.44, "interface_energy_with_no_reservoir_J_per_m2": 2.54, "values_are": "means over the cells", "cells_without_a_result": 0, "barrier_standard_error_eV": 0.19, "barrier_standard_error_is": "from the 0.27 eV by which such a contact's cells usually scatter", "chemical_potentials_against_the_elements_eV": {"Si": -0.36, "C": -0.36, "Be": -0.11, "Cu": -0.11}, "cells": [{"contact_face": "(110)", "contact_strains_percent": [-0.3, -0.3], "area_angstrom2": 40.2, "formula": "C39Be28Cu27Si39", "electron_barrier_eV": 0.49, "hole_barrier_eV": 1.73, "interface_energy_J_per_m2": 2.51, "rough_electron_barriers_at_the_semiconductors_upper_and_lower_faces_from_the_field_in_its_middle_eV": [0.3, 0.67], "k_mesh": [6, 4, 1], "largest_force_eV_per_angstrom": 0.079, "relaxation_settled": true, "thickest_mixed_layer_angstrom": 0.0, "contact_atoms": 55, "contact_atoms_over_3.6_angstrom_from_the_semiconductors": 37, "structure_from_the_learned_potential": {"lattice_angstrom": [[3.079, 4.354, 0.0], [-6.157, 4.354, 0.0], [0.922, 0.962, 33.427]], "species": ["Be", "Be", "Cu", "Be", "Cu", "Be", "Cu", "Cu", "Be", "Cu", "Cu", "Be", "Cu", "Cu", "Be", "Be", "Si", "C", "C", "Si", "C", "Si", "C", "C", "Si", "Si", "Si", "C", "Si", "C", "Si", "C", "Si", "C", "Si", "C", "Si", "C", "Si", "C", "Si", "C", "Si", "C", "Si", "C", "Si", "C", "Si", "C", "Si", "C", "Si", "C", "Si", "C", "Si", "C", "Si", "C", "Si", "C", "Si", "C", "Si", "C", "Si", "C", "Si", "C", "Si", "C", "Si", "C", "Si", "C", "Si", "Si", "Si", "C", "C", "C", "C", "C", "Si", "C", "Si", "Si", "Si", "Si", "C", "Si", "C", "C", "Be", "Be", "Cu", "Be", "Be", "Cu", "Cu", "Be", "Cu", "Cu", "Be", "Be", "Cu", "Cu", "Be", "Cu", "Be", "Cu", "Be", "Cu", "Be", "Cu", "Be", "Cu", "Be", "Cu", "Be", "Cu", "Be", "Cu", "Be", "Cu", "Be", "Cu", "Be", "Cu", "Be", "Cu", "Be"], "cartesian_positions_angstrom": [[-3.054, 6.939, -12.375], [-0.182, 4.811, -12.379], [0.726, 2.623, -12.361], [-4.804, 4.723, -12.354], [2.168, 4.72, -12.316], [-1.521, 2.657, -12.334], [-2.466, 4.727, -12.292], [-0.774, 7.015, -12.256], [-1.632, 5.8, -10.625], [-4.014, 5.842, -10.616], [0.754, 5.903, -10.559], [-0.087, 1.524, -10.471], [-2.521, 8.03, -10.433], [-0.535, 3.765, -10.43], [-3.054, 3.867, -10.112], [1.594, 4.205, -9.343], [-1.547, 6.584, -8.498], [0.082, 3.287, -8.477], [-3.166, 7.627, -8.458], [-1.512, 2.262, -8.44], [-3.07, 3.276, -8.451], [-4.629, 6.424, -8.428], [-1.548, 5.454, -6.956], [-1.524, 1.105, -6.928], [-3.066, 4.345, -6.943], [0.003, 4.385, -6.951], [-0.014, -0.012, -6.92], [-4.624, 5.39, -6.896], [-1.537, 6.532, -5.395], [-3.075, 3.267, -5.388], [-4.623, 6.528, -5.384], [-3.084, 7.608, -5.386], [-1.536, 2.189, -5.382], [0.002, 3.279, -5.402], [-3.079, 4.354, -3.848], [-1.539, 5.442, -3.848], [-6.157, 4.354, -3.848], [-4.618, 5.442, -3.848], [0.0, 4.354, -3.848], [-1.539, 1.088, -3.848], [-1.539, 6.531, -2.309], [-3.079, 3.265, -2.309], [-4.618, 6.531, -2.309], [-3.079, 7.619, -2.309], [-1.539, 2.177, -2.309], [0.0, 3.265, -2.309], [-3.079, 4.354, -0.77], [-1.539, 5.442, -0.77], [-6.157, 4.354, -0.77], [-4.618, 5.442, -0.77], [0.0, 4.354, -0.77], [-1.539, 1.088, -0.77], [-1.539, 6.531, 0.77], [-3.079, 3.265, 0.77], [-4.618, 6.531, 0.77], [-3.079, 7.619, 0.77], [-1.539, 2.177, 0.77], [0.0, 3.265, 0.77], [-3.079, 4.354, 2.309], [-1.539, 5.442, 2.309], [-6.157, 4.354, 2.309], [-4.618, 5.442, 2.309], [0.0, 4.354, 2.309], [-1.539, 1.088, 2.309], [-1.539, 6.531, 3.848], [-3.079, 3.265, 3.848], [-4.618, 6.531, 3.848], [-3.079, 7.619, 3.848], [-1.539, 2.177, 3.848], [0.0, 3.265, 3.848], [-3.079, 4.352, 5.394], [-1.538, 5.437, 5.392], [-6.157, 4.354, 5.381], [-4.617, 5.44, 5.385], [0.0, 4.348, 5.395], [-1.541, 1.085, 5.387], [1.545, 2.177, 6.914], [-1.538, 6.531, 6.918], [-1.546, 2.17, 6.923], [-3.076, 7.618, 6.924], [-0.006, 3.255, 6.948], [-3.076, 3.265, 6.953], [-4.604, 5.417, 8.44], [1.518, 5.419, 8.441], [-0.008, 0.018, 8.451], [-1.533, 5.436, 8.474], [-3.066, 4.343, 8.509], [-0.006, 4.319, 8.516], [-1.571, 6.618, 9.908], [-4.577, 6.53, 9.925], [-3.119, 7.705, 9.982], [-1.565, 2.077, 10.024], [-0.014, 3.207, 10.055], [-3.031, 3.294, 10.098], [2.45, 4.534, 11.435], [-2.341, 4.456, 11.488], [0.101, 4.653, 11.578], [0.188, 2.406, 11.682], [-3.425, 2.556, 11.748], [-4.583, 4.896, 11.812], [-2.925, 6.732, 11.818], [0.908, 5.82, 13.367], [-1.391, 5.685, 13.43], [1.568, 3.548, 13.431], [-0.758, 3.488, 13.462], [-2.244, 7.886, 13.62], [-3.028, 3.626, 13.593], [0.066, 1.34, 13.616], [-3.715, 5.777, 13.702], [-4.547, 4.644, 15.465], [0.861, 2.491, 15.416], [-1.479, 2.456, 15.38], [-2.212, 4.68, 15.436], [-3.0, 6.84, 15.518], [2.359, 4.606, 15.431], [0.074, 4.651, 15.356], [-0.722, 6.808, 15.417], [-3.005, 3.545, 17.316], [-3.766, 5.731, 17.343], [0.076, 1.39, 17.301], [-0.706, 3.564, 17.267], [-1.452, 5.742, 17.339], [-2.245, 7.914, 17.356], [1.592, 3.556, 17.331], [0.851, 5.729, 17.28], [-1.457, 2.478, 19.201], [-2.244, 4.64, 19.2], [-4.546, 4.64, 19.187], [0.831, 2.456, 19.232], [0.07, 4.651, 19.173], [-0.691, 6.834, 19.274], [-3.019, 6.819, 19.232], [2.386, 4.656, 19.18]]}, "structure_relaxed_in_r2scan": {"lattice_angstrom": [[3.079, 4.354, 0.0], [-6.157, 4.354, 0.0], [0.864, 1.023, 33.469]], "species": ["Be", "Be", "Cu", "Be", "Cu", "Be", "Cu", "Cu", "Be", "Cu", "Cu", "Be", "Cu", "Cu", "Be", "Be", "Si", "C", "C", "Si", "C", "Si", "C", "C", "Si", "Si", "Si", "C", "Si", "C", "Si", "C", "Si", "C", "Si", "C", "Si", "C", "Si", "C", "Si", "C", "Si", "C", "Si", "C", "Si", "C", "Si", "C", "Si", "C", "Si", "C", "Si", "C", "Si", "C", "Si", "C", "Si", "C", "Si", "C", "Si", "C", "Si", "C", "Si", "C", "Si", "C", "Si", "C", "Si", "C", "Si", "Si", "Si", "C", "C", "C", "C", "C", "Si", "C", "Si", "Si", "Si", "Si", "C", "Si", "C", "C", "Be", "Be", "Cu", "Be", "Be", "Cu", "Cu", "Be", "Cu", "Cu", "Be", "Be", "Cu", "Cu", "Be", "Cu", "Be", "Cu", "Be", "Cu", "Be", "Cu", "Be", "Cu", "Be", "Cu", "Be", "Cu", "Be", "Cu", "Be", "Cu", "Be", "Cu", "Be", "Cu", "Be", "Cu", "Be"], "cartesian_positions_angstrom": [[-3.023, 6.901, -12.367], [-0.146, 4.782, -12.388], [0.752, 2.585, -12.366], [-4.755, 4.682, -12.369], [2.21, 4.691, -12.326], [-1.503, 2.63, -12.358], [-2.433, 4.699, -12.248], [-0.746, 6.977, -12.237], [-1.604, 5.788, -10.582], [-4.002, 5.815, -10.588], [0.807, 5.846, -10.579], [-0.062, 1.483, -10.468], [-2.506, 8.006, -10.432], [-0.542, 3.733, -10.44], [-3.043, 3.795, -10.128], [1.593, 4.204, -9.305], [-1.565, 6.59, -8.505], [0.074, 3.293, -8.465], [-3.182, 7.637, -8.446], [-1.524, 2.272, -8.448], [-3.085, 3.277, -8.438], [-4.64, 6.429, -8.431], [-1.56, 5.459, -6.949], [-1.533, 1.114, -6.92], [-3.074, 4.349, -6.941], [-0.009, 4.397, -6.942], [-0.024, -0.004, -6.912], [-4.633, 5.394, -6.896], [-1.542, 6.535, -5.4], [-3.081, 3.27, -5.381], [-4.627, 6.53, -5.389], [-3.089, 7.61, -5.381], [-1.543, 2.197, -5.382], [-0.001, 3.282, -5.398], [-3.079, 4.354, -3.848], [-1.539, 5.442, -3.848], [-6.157, 4.354, -3.848], [-4.618, 5.442, -3.848], [0.0, 4.354, -3.848], [-1.539, 1.088, -3.848], [-1.539, 6.531, -2.309], [-3.079, 3.265, -2.309], [-4.618, 6.531, -2.309], [-3.079, 7.619, -2.309], [-1.539, 2.177, -2.309], [0.0, 3.265, -2.309], [-3.079, 4.354, -0.77], [-1.539, 5.442, -0.77], [-6.157, 4.354, -0.77], [-4.618, 5.442, -0.77], [0.0, 4.354, -0.77], [-1.539, 1.088, -0.77], [-1.539, 6.531, 0.77], [-3.079, 3.265, 0.77], [-4.618, 6.531, 0.77], [-3.079, 7.619, 0.77], [-1.539, 2.177, 0.77], [0.0, 3.265, 0.77], [-3.079, 4.354, 2.309], [-1.539, 5.442, 2.309], [-6.157, 4.354, 2.309], [-4.618, 5.442, 2.309], [0.0, 4.354, 2.309], [-1.539, 1.088, 2.309], [-1.539, 6.531, 3.848], [-3.079, 3.265, 3.848], [-4.618, 6.531, 3.848], [-3.079, 7.619, 3.848], [-1.539, 2.177, 3.848], [0.0, 3.265, 3.848], [-3.077, 4.351, 5.395], [-1.535, 5.437, 5.388], [-6.156, 4.351, 5.384], [-4.616, 5.438, 5.383], [0.002, 4.345, 5.396], [-1.54, 1.083, 5.382], [1.546, 2.172, 6.917], [-1.534, 6.527, 6.918], [-1.543, 2.165, 6.922], [-3.072, 7.611, 6.92], [-0.003, 3.25, 6.943], [-3.072, 3.261, 6.946], [-4.601, 5.407, 8.438], [1.528, 5.408, 8.427], [-0.004, 0.01, 8.45], [-1.531, 5.428, 8.464], [-3.063, 4.334, 8.508], [0.001, 4.315, 8.512], [-1.564, 6.607, 9.904], [-4.575, 6.513, 9.932], [-3.12, 7.692, 9.973], [-1.545, 2.043, 10.018], [-0.01, 3.201, 10.04], [-3.01, 3.265, 10.085], [2.468, 4.57, 11.45], [-2.37, 4.468, 11.459], [0.115, 4.662, 11.522], [0.197, 2.411, 11.677], [-3.424, 2.557, 11.74], [-4.575, 4.955, 11.838], [-2.931, 6.768, 11.804], [0.89, 5.817, 13.375], [-1.399, 5.695, 13.4], [1.564, 3.569, 13.445], [-0.751, 3.517, 13.445], [-2.248, 7.911, 13.614], [-3.024, 3.649, 13.551], [0.062, 1.364, 13.616], [-3.702, 5.806, 13.71], [-4.559, 4.663, 15.462], [0.858, 2.513, 15.428], [-1.472, 2.47, 15.391], [-2.224, 4.698, 15.423], [-3.008, 6.872, 15.53], [2.35, 4.623, 15.419], [0.063, 4.655, 15.364], [-0.717, 6.832, 15.422], [-3.003, 3.57, 17.343], [-3.769, 5.747, 17.364], [0.061, 1.397, 17.303], [-0.704, 3.574, 17.292], [-1.452, 5.745, 17.344], [-2.23, 7.916, 17.368], [1.606, 3.58, 17.346], [0.831, 5.751, 17.275], [-1.464, 2.488, 19.225], [-2.247, 4.671, 19.26], [-4.574, 4.665, 19.216], [0.816, 2.467, 19.234], [0.082, 4.664, 19.182], [-0.712, 6.842, 19.315], [-3.042, 6.846, 19.254], [2.381, 4.682, 19.215]]}}, {"contact_face": "(100)", "contact_strains_percent": [-0.3, -6.0], "area_angstrom2": 40.2, "formula": "C39Be32Cu24Si39", "electron_barrier_eV": 0.61, "hole_barrier_eV": 1.61, "interface_energy_J_per_m2": 2.37, "k_mesh": [6, 4, 1], "largest_force_eV_per_angstrom": 0.056, "relaxation_settled": true, "thickest_mixed_layer_angstrom": 0.0, "contact_atoms": 56, "contact_atoms_over_3.6_angstrom_from_the_semiconductors": 32, "structure_from_the_learned_potential": {"lattice_angstrom": [[3.079, 4.354, 0.0], [-6.157, 4.354, 0.0], [2.558, -0.724, 33.393]], "species": ["Be", "Be", "Be", "Be", "Be", "Be", "Cu", "Cu", "Cu", "Cu", "Cu", "Cu", "Be", "Be", "Be", "Be", "Be", "Be", "Be", "C", "C", "Si", "C", "Si", "Si", "Si", "Si", "C", "Si", "C", "C", "C", "C", "C", "Si", "Si", "Si", "Si", "C", "Si", "C", "Si", "C", "Si", "C", "Si", "C", "Si", "C", "Si", "C", "Si", "C", "Si", "C", "Si", "C", "Si", "C", "Si", "C", "Si", "C", "Si", "C", "Si", "C", "Si", "C", "Si", "C", "Si", "C", "Si", "C", "Si", "C", "Si", "C", "Si", "C", "Si", "C", "Si", "C", "C", "C", "Si", "Si", "Si", "C", "Si", "Si", "C", "C", "Si", "C", "Be", "Be", "Be", "Be", "Be", "Be", "Be", "Cu", "Cu", "Cu", "Cu", "Cu", "Cu", "Be", "Be", "Be", "Be", "Be", "Be", "Cu", "Cu", "Cu", "Cu", "Cu", "Cu", "Be", "Be", "Be", "Be", "Be", "Be", "Cu", "Cu", "Cu", "Cu", "Cu", "Cu"], "cartesian_positions_angstrom": [[1.545, 5.164, -14.724], [-0.562, 6.727, -14.698], [-0.101, 2.969, -14.705], [-2.166, 4.366, -14.677], [-4.151, 5.7, -14.639], [-2.506, 8.084, -14.569], [1.691, 3.281, -13.437], [-0.27, 4.92, -13.388], [-2.393, 6.158, -13.287], [-1.823, 2.579, -13.279], [0.222, 1.188, -13.252], [-3.816, 3.992, -12.942], [-2.809, 7.975, -12.109], [-0.01, 3.144, -12.029], [1.576, 4.865, -11.793], [-1.714, 4.516, -11.703], [-4.298, 6.121, -11.645], [-1.356, 6.631, -11.352], [-1.937, 2.463, -11.099], [-1.524, 5.44, -10.039], [1.491, 5.442, -10.029], [-6.102, 4.42, -10.026], [-4.579, 5.495, -10.008], [-0.026, 4.31, -9.982], [-3.12, 4.375, -9.939], [-1.551, 6.531, -8.496], [1.558, 2.192, -8.488], [-3.07, 7.643, -8.491], [-1.548, 2.155, -8.47], [-0.009, 3.233, -8.455], [-3.08, 3.246, -8.444], [-1.543, 5.443, -6.943], [-4.612, 5.454, -6.932], [1.536, 5.429, -6.932], [0.01, 0.006, -6.935], [-0.007, 4.346, -6.927], [-3.082, 4.358, -6.916], [-1.54, 6.53, -5.392], [-3.078, 3.263, -5.386], [-4.616, 6.534, -5.389], [-3.076, 7.622, -5.394], [-1.541, 2.173, -5.388], [-0.004, 3.263, -5.388], [-3.079, 4.354, -3.848], [-1.539, 5.442, -3.848], [-6.157, 4.354, -3.848], [-4.618, 5.442, -3.848], [0.0, 4.354, -3.848], [-1.539, 1.088, -3.848], [-1.539, 6.531, -2.309], [-3.079, 3.265, -2.309], [-4.618, 6.531, -2.309], [-3.079, 7.619, -2.309], [-1.539, 2.177, -2.309], [0.0, 3.265, -2.309], [-3.079, 4.354, -0.77], [-1.539, 5.442, -0.77], [-6.157, 4.354, -0.77], [-4.618, 5.442, -0.77], [0.0, 4.354, -0.77], [-1.539, 1.088, -0.77], [-1.539, 6.531, 0.77], [-3.079, 3.265, 0.77], [-4.618, 6.531, 0.77], [-3.079, 7.619, 0.77], [-1.539, 2.177, 0.77], [0.0, 3.265, 0.77], [-3.079, 4.354, 2.309], [-1.539, 5.442, 2.309], [-6.157, 4.354, 2.309], [-4.618, 5.442, 2.309], [0.0, 4.354, 2.309], [-1.539, 1.088, 2.309], [-1.539, 6.531, 3.848], [-3.079, 3.265, 3.848], [-4.618, 6.531, 3.848], [-3.079, 7.619, 3.848], [-1.539, 2.177, 3.848], [0.0, 3.265, 3.848], [-3.084, 4.348, 5.387], [-1.542, 5.43, 5.39], [-6.16, 4.358, 5.377], [-4.621, 5.444, 5.401], [0.009, 4.358, 5.392], [-1.534, 1.098, 5.391], [-3.08, 7.598, 6.902], [-3.085, 3.233, 6.913], [-1.546, 6.51, 6.928], [-1.52, 2.19, 6.949], [1.527, 2.178, 6.955], [0.008, 3.288, 6.948], [-0.039, 0.021, 8.396], [-3.104, 4.31, 8.441], [-1.499, 1.138, 8.467], [-1.586, 5.44, 8.485], [0.057, 4.419, 8.481], [-4.601, 5.44, 8.499], [-1.921, 6.814, 9.557], [-4.425, 6.634, 9.812], [-1.22, 1.756, 10.107], [-4.796, 4.518, 10.157], [-1.5, 4.856, 10.244], [-3.084, 3.142, 10.49], [0.269, 3.619, 10.568], [2.337, 3.996, 11.411], [0.214, 5.542, 11.713], [-1.827, 6.935, 11.737], [0.686, 1.804, 11.747], [-3.35, 4.921, 11.839], [-1.389, 3.282, 11.902], [0.571, 3.727, 13.03], [-1.072, 1.348, 13.098], [-5.243, 4.37, 13.137], [-3.188, 2.978, 13.163], [-3.645, 6.722, 13.154], [-1.549, 5.167, 13.185], [0.23, 5.493, 14.506], [2.25, 4.047, 14.633], [-1.855, 6.967, 14.541], [-1.322, 3.31, 14.493], [0.716, 1.884, 14.468], [-3.388, 4.802, 14.514], [-3.145, 2.947, 15.891], [-1.081, 1.513, 15.933], [-5.164, 4.424, 15.942], [-1.569, 5.157, 15.894], [0.455, 3.7, 15.942], [-3.642, 6.579, 15.955], [0.196, 5.514, 17.396], [2.257, 4.074, 17.344], [-1.833, 6.938, 17.363], [-1.353, 3.33, 17.218], [0.714, 1.883, 17.32], [-3.363, 4.766, 17.321]]}, "structure_relaxed_in_r2scan": {"lattice_angstrom": [[3.079, 4.354, 0.0], [-6.157, 4.354, 0.0], [2.546, -0.724, 33.39]], "species": ["Be", "Be", "Be", "Be", "Be", "Be", "Cu", "Cu", "Cu", "Cu", "Cu", "Cu", "Be", "Be", "Be", "Be", "Be", "Be", "Be", "C", "C", "Si", "C", "Si", "Si", "Si", "Si", "C", "Si", "C", "C", "C", "C", "C", "Si", "Si", "Si", "Si", "C", "Si", "C", "Si", "C", "Si", "C", "Si", "C", "Si", "C", "Si", "C", "Si", "C", "Si", "C", "Si", "C", "Si", "C", "Si", "C", "Si", "C", "Si", "C", "Si", "C", "Si", "C", "Si", "C", "Si", "C", "Si", "C", "Si", "C", "Si", "C", "Si", "C", "Si", "C", "Si", "C", "C", "C", "Si", "Si", "Si", "C", "Si", "Si", "C", "C", "Si", "C", "Be", "Be", "Be", "Be", "Be", "Be", "Be", "Cu", "Cu", "Cu", "Cu", "Cu", "Cu", "Be", "Be", "Be", "Be", "Be", "Be", "Cu", "Cu", "Cu", "Cu", "Cu", "Cu", "Be", "Be", "Be", "Be", "Be", "Be", "Cu", "Cu", "Cu", "Cu", "Cu", "Cu"], "cartesian_positions_angstrom": [[1.555, 5.16, -14.736], [-0.538, 6.742, -14.703], [-0.075, 2.97, -14.716], [-2.177, 4.369, -14.641], [-4.15, 5.713, -14.629], [-2.504, 8.104, -14.55], [1.688, 3.298, -13.426], [-0.264, 4.949, -13.388], [-2.389, 6.164, -13.268], [-1.801, 2.585, -13.282], [0.22, 1.196, -13.248], [-3.814, 3.961, -12.933], [-2.802, 7.994, -12.099], [-0.012, 3.168, -12.019], [1.578, 4.849, -11.772], [-1.716, 4.502, -11.699], [-4.293, 6.122, -11.647], [-1.414, 6.62, -11.32], [-1.902, 2.465, -11.093], [-1.524, 5.434, -10.028], [1.487, 5.443, -10.028], [-6.099, 4.41, -10.031], [-4.576, 5.49, -10.006], [-0.026, 4.305, -9.977], [-3.118, 4.37, -9.937], [-1.556, 6.534, -8.489], [1.559, 2.189, -8.488], [-3.076, 7.644, -8.486], [-1.55, 2.154, -8.472], [-0.009, 3.229, -8.453], [-3.082, 3.243, -8.438], [-1.545, 5.442, -6.942], [-4.613, 5.453, -6.931], [1.534, 5.43, -6.932], [0.007, 0.007, -6.936], [-0.007, 4.346, -6.929], [-3.085, 4.357, -6.915], [-1.541, 6.53, -5.393], [-3.079, 3.263, -5.384], [-4.616, 6.533, -5.392], [-3.076, 7.622, -5.392], [-1.541, 2.173, -5.391], [-0.004, 3.264, -5.388], [-3.079, 4.354, -3.848], [-1.539, 5.442, -3.848], [-6.157, 4.354, -3.848], [-4.618, 5.442, -3.848], [0.0, 4.354, -3.848], [-1.539, 1.088, -3.848], [-1.539, 6.531, -2.309], [-3.079, 3.265, -2.309], [-4.618, 6.531, -2.309], [-3.079, 7.619, -2.309], [-1.539, 2.177, -2.309], [0.0, 3.265, -2.309], [-3.079, 4.354, -0.77], [-1.539, 5.442, -0.77], [-6.157, 4.354, -0.77], [-4.618, 5.442, -0.77], [0.0, 4.354, -0.77], [-1.539, 1.088, -0.77], [-1.539, 6.531, 0.77], [-3.079, 3.265, 0.77], [-4.618, 6.531, 0.77], [-3.079, 7.619, 0.77], [-1.539, 2.177, 0.77], [0.0, 3.265, 0.77], [-3.079, 4.354, 2.309], [-1.539, 5.442, 2.309], [-6.157, 4.354, 2.309], [-4.618, 5.442, 2.309], [0.0, 4.354, 2.309], [-1.539, 1.088, 2.309], [-1.539, 6.531, 3.848], [-3.079, 3.265, 3.848], [-4.618, 6.531, 3.848], [-3.079, 7.619, 3.848], [-1.539, 2.177, 3.848], [0.0, 3.265, 3.848], [-3.083, 4.348, 5.389], [-1.542, 5.432, 5.39], [-6.162, 4.36, 5.375], [-4.621, 5.443, 5.399], [0.008, 4.359, 5.394], [-1.534, 1.099, 5.39], [-3.078, 7.598, 6.894], [-3.084, 3.231, 6.914], [-1.546, 6.509, 6.93], [-1.518, 2.188, 6.948], [1.527, 2.18, 6.948], [0.005, 3.289, 6.946], [-0.034, 0.016, 8.392], [-3.1, 4.307, 8.438], [-1.495, 1.133, 8.465], [-1.587, 5.443, 8.485], [0.06, 4.409, 8.492], [-4.596, 5.437, 8.486], [-1.904, 6.817, 9.545], [-4.481, 6.614, 9.794], [-1.216, 1.748, 10.115], [-4.806, 4.498, 10.146], [-1.501, 4.842, 10.229], [-3.092, 3.165, 10.486], [0.275, 3.638, 10.568], [2.333, 3.972, 11.415], [0.211, 5.546, 11.716], [-1.82, 6.936, 11.73], [0.684, 1.803, 11.728], [-3.354, 4.953, 11.834], [-1.395, 3.295, 11.9], [0.561, 3.737, 13.025], [-1.074, 1.36, 13.095], [-5.249, 4.371, 13.126], [-3.182, 2.981, 13.16], [-3.632, 6.739, 13.158], [-1.542, 5.162, 13.192], [0.235, 5.508, 14.492], [2.255, 4.054, 14.62], [-1.846, 6.976, 14.533], [-1.326, 3.313, 14.508], [0.716, 1.887, 14.429], [-3.392, 4.803, 14.486], [-3.147, 2.946, 15.902], [-1.06, 1.509, 15.934], [-5.17, 4.449, 15.954], [-1.575, 5.175, 15.893], [0.461, 3.702, 15.922], [-3.642, 6.578, 15.949], [0.196, 5.515, 17.425], [2.245, 4.075, 17.359], [-1.823, 6.939, 17.37], [-1.351, 3.339, 17.218], [0.72, 1.902, 17.345], [-3.361, 4.771, 17.33]]}}], "notes_on_the_results": {"notes": ["the search could add or remove atoms at the chemical potentials given, as if from a reservoir, and the interface energy includes what that gained; had the two crystals been their only source, with pure elements left over, the same cells would give 2.54 J/m², or less if those elements reacted in turn"]}, "run_times": ["structure search with the learned potential PET-MAD, 2 runs (133 to 134 atoms): 503 to 557 s each on 16 vCPUs (Intel Xeon).", "r²SCAN relaxation in our DFT code, 2 runs (133 to 134 atoms): 149 to 182 s each on 16 vCPUs (Intel Xeon).", "r²SCAN single point in our DFT code (133 atoms): 599 s on 16 vCPUs (Intel Xeon).", "r²SCAN single point in our DFT code (134 atoms): 124 s on 16 vCPUs (Intel Xeon)."]}